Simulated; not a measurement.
{"film": "amorphous In–Ga–Zn oxide (In:Ga:Zn = 2:1:3)", "defect": "none", "method": "Plane-wave PAW DFT in VASP 6.6.1, with the potentials In_d, Ga_d_GW, Zn, O and H, at 450 eV, in a periodic amorphous cell of about 72 metal atoms, made self-consistent at the one k-point (¼, ¼, ¼). Each run begins with a rough one in PBEsol, which in a charged cell gives a BRMIX warning, as it starts from neutral atoms. Every run is a single point at a structure that r²SCAN relaxed in our DFT code, in a cell that a learned potential had quenched. r²SCAN and LAK are meta-GGAs, and HSE06 is a screened hybrid. A quadrupole coupling, as NMR sees it, is C_Q = eQV_zz/h, where V_zz is the largest principal value in size of the electric field gradient at the nucleus, with the atoms at rest and no spin. η is that tensor's asymmetry, from 0 to 1, and near 1 the sign of C_Q means little. Q is 2.85783 for ²H, −25.58 for ¹⁷O, 772 for ¹¹⁵In, 107 for ⁷¹Ga and 122 for ⁶⁷Zn, in mb (Pyykkö, Mol. Phys. 116, 1328, 2018), the last good to 8%. The cores are frozen, so their polarisation is left out. Semicore r²SCAN frees the s and p shells under the metals' d shells, with their _sv_GW potentials at 520 eV. In, Ga and Zn count as bonded to O within 2.65, 2.35 and 2.5 Å, and to H within 2.45, 2.2 and 2.25, and H to O within 1.3.", "film's_making": "The film is modelled by 7 cubic, periodic and stoichiometric cells of 162 atoms, with no surface and no hydrogen of their own. A learned potential cooled each from a melt, at 10 K/ps from 1,900 to 700 K, at no pressure. 3 more of this film's cells were dropped for beginning to crystallise. r²SCAN relaxed the cells to zero pressure, though a cube keeps a shear stress of about 1 GPa, and aged them: it put a vacancy (neutral, and +2) or a proton at each O, or a hydride beside each metal atom, relaxed, undid that and relaxed again, and kept any form that was over 0.04 eV lower with no O–O or metal–metal bond. A wider search can still find lower ones. A sputtered or ALD film isn't made so, and its structure may differ.", "known_errors": "Against PySCF's r²SCAN with all electrons in 11 small molecules, the gradients at In, Ga and Zn were on average 10 to 12% too small with the usual potentials, and 2 to 4% with semicore ones, which free the next s and p shells. With either they were about 4% too small at O, and 3% too large at H. In four cells of amorphous InGaZnO₄, semicore potentials raised In's by 10%, Ga's by 9% and Zn's by 4%. No value here is corrected for that. In five defects' cells with the usual potentials, a cutoff of 600 eV or four k-points moved an element's in r²SCAN by under 1% on average. No larger cell was tried, and no second code has repeated a film.", "lab_check": "Against seven measured couplings of Zn, Ga and O in crystalline oxides and hydroxides, r²SCAN's median miss was 20%, which misses our bar of 15%, LAK's 20% and HSE06's 18%. r²SCAN's were 20 to 26% too small at three Ga, 43% at the one Zn, and up to 17% too large at three O. With semicore potentials, which we tried afterwards, its median miss was 18%. We found none at In or H, or in a film.", "series": "Quadrupole couplings: perfect cells of amorphous In–Ga–Zn oxide (In:Ga:Zn = 2:1:3)", "cell": {"name": "cell 4", "atoms": "In24 Ga12 Zn36 O90", "side_Å": 12.63, "film's_density_g/cm³": 6.06}, "¹¹⁵In": {"columns": "the atom (and its neighbours), its shortest and longest bonds in Å, C_Q in MHz in r²SCAN, LAK, HSE06 and semicore r²SCAN, and η in r²SCAN", "rows": ["0 (6 O) 2.12 2.29 -143 -142 -152 -150 0.77", "1 (6 O) 2.18 2.24 -131 -129 -138 143 0.92", "2 (5 O) 2.05 2.28 -242 -240 -258 -267 0.20", "3 (6 O) 2.08 2.35 278 277 293 301 0.32", "4 (6 O) 2.11 2.24 -147 -145 -155 -151 0.59", "5 (6 O) 2.03 2.37 -339 -338 -360 -349 0.95", "6 (5 O) 2.10 2.28 256 250 269 303 0.61", "7 (6 O) 2.16 2.43 212 211 222 240 0.31", "8 (5 O) 2.14 2.26 -251 -250 -267 -276 0.45", "9 (6 O) 2.15 2.36 192 189 203 213 0.62", "10 (6 O) 2.15 2.30 160 158 169 186 0.40", "11 (5 O) 2.09 2.25 159 157 169 172 0.93", "12 (5 O) 2.10 2.54 -85 -85 -89 -90 0.70", "13 (6 O) 2.12 2.31 167 165 177 188 0.91", "14 (6 O) 2.11 2.31 210 208 222 230 0.43", "15 (5 O) 2.06 2.28 -136 -136 -144 -146 0.66", "16 (5 O) 2.06 2.24 -272 -270 -291 -289 0.26", "17 (5 O) 2.11 2.25 208 205 222 240 0.60", "18 (5 O) 2.07 2.24 241 241 255 273 0.61", "19 (5 O) 2.06 2.30 -259 -257 -277 -286 0.35", "20 (6 O) 2.14 2.27 -102 -102 -108 -112 0.64", "21 (6 O) 2.09 2.24 -152 -150 -161 -164 0.56", "22 (6 O) 2.03 2.45 -330 -331 -347 -352 0.17", "23 (5 O) 2.08 2.42 265 262 279 292 0.20"], "mean_size_of_C_Q_MHz": {"all": {"r²SCAN": 206, "LAK": 204, "HSE06": 218, "semicore r²SCAN": 225}, "the 11 with 5 O": {"r²SCAN": 216, "LAK": 214, "HSE06": 229, "semicore r²SCAN": 239}, "the 13 with 6 O": {"r²SCAN": 197, "LAK": 196, "HSE06": 208, "semicore r²SCAN": 214}}}, "⁷¹Ga": {"columns": "the atom (and its neighbours), its shortest and longest bonds in Å, C_Q in MHz in r²SCAN, LAK, HSE06 and semicore r²SCAN, and η in r²SCAN", "rows": ["24 (4 O) 1.82 1.89 18.2 18.3 18.9 19.7 0.88", "25 (4 O) 1.87 1.94 17.8 18.1 18.4 19.1 0.55", "26 (4 O) 1.83 1.87 14.6 14.5 15.1 16.1 0.33", "27 (4 O) 1.84 1.89 -16.7 -16.6 -17.4 -18.9 0.44", "28 (4 O) 1.81 1.85 13.7 13.7 14.1 15.3 0.79", "29 (4 O) 1.83 1.87 5.2 5.2 5.4 5.8 0.74", "30 (4 O) 1.81 1.88 16.9 16.8 17.4 18.2 0.87", "31 (4 O) 1.81 1.89 15.3 15.3 15.9 16.1 0.64", "32 (5 O) 1.89 2.03 21.4 21.5 22.2 23.7 0.84", "33 (4 O) 1.82 1.90 14.0 14.0 14.7 -15.2 0.92", "34 (5 O) 1.86 2.25 -12.0 -12.0 -12.4 -12.9 0.57", "35 (4 O) 1.79 1.88 -13.5 -13.4 -14.2 -14.3 0.82"], "mean_size_of_C_Q_MHz": {"all": {"r²SCAN": 14.9, "LAK": 14.9, "HSE06": 15.5, "semicore r²SCAN": 16.3}, "the 10 with 4 O": {"r²SCAN": 14.6, "LAK": 14.6, "HSE06": 15.1, "semicore r²SCAN": 15.9}}}, "⁶⁷Zn": {"columns": "the atom (and its neighbours), its shortest and longest bonds in Å, C_Q in MHz in r²SCAN, LAK, HSE06 and semicore r²SCAN, and η in r²SCAN", "rows": ["36 (4 O) 1.94 2.02 -7.2 -7.5 -7.8 -7.9 0.41", "37 (4 O) 1.90 2.10 -26.1 -26.5 -27.5 -27.7 0.42", "38 (4 O) 1.88 2.09 -22.6 -22.9 -23.5 -23.9 0.49", "39 (4 O) 1.94 2.04 -21.2 -21.4 -22.2 -21.4 0.45", "40 (5 O) 1.95 2.25 27.2 27.8 27.4 28.6 0.27", "41 (4 O) 1.95 2.03 23.4 23.8 23.4 26.2 0.17", "42 (5 O) 1.94 2.30 -19.3 -19.7 -20.0 -19.6 0.85", "43 (4 O) 1.91 2.03 19.8 20.2 20.1 20.7 0.66", "44 (4 O) 1.92 2.08 20.3 20.8 20.7 21.0 0.84", "45 (4 O) 1.87 2.08 -26.5 -26.9 -27.9 -27.8 0.93", "46 (4 O) 2.03 2.14 22.6 23.1 22.7 24.6 0.26", "47 (5 O) 1.98 2.20 -13.1 -13.4 -13.5 -12.6 0.89", "48 (4 O) 1.90 2.01 20.0 20.4 20.4 20.0 0.71", "49 (4 O) 1.92 1.98 -18.8 -19.0 -19.6 -20.2 0.32", "50 (4 O) 1.95 2.02 13.4 13.7 14.0 13.4 0.70", "51 (5 O) 1.95 2.41 16.9 17.3 17.2 17.7 0.59", "52 (4 O) 1.89 2.20 28.6 29.2 29.5 29.1 0.89", "53 (4 O) 1.88 2.11 -27.9 -28.2 -29.3 -29.3 0.59", "54 (4 O) 1.97 2.00 -9.5 -9.7 -9.8 -10.2 0.39", "55 (4 O) 1.93 1.99 -9.8 -10.0 -10.1 -10.2 0.88", "56 (4 O) 1.96 2.04 16.5 17.0 16.9 17.5 0.23", "57 (5 O) 1.89 2.41 -22.0 -22.3 -22.7 -23.7 0.89", "58 (4 O) 1.88 2.23 28.0 28.7 28.9 28.5 0.69", "59 (5 O) 1.95 2.16 10.0 10.2 9.9 10.6 0.10", "60 (4 O) 1.97 2.03 -4.0 -4.3 -4.2 -4.2 0.63", "61 (4 O) 1.97 2.06 -10.6 -10.8 -11.0 -11.2 0.82", "62 (4 O) 1.90 2.06 11.3 11.5 11.7 11.4 0.72", "63 (4 O) 1.95 2.04 -13.1 -13.4 -13.6 -13.0 0.58", "64 (5 O) 1.95 2.50 17.6 17.9 18.0 17.7 0.55", "65 (4 O) 1.91 1.97 -20.5 -20.7 -21.7 -20.4 0.60", "66 (4 O) 1.92 2.18 -29.8 -30.3 -31.2 -30.7 0.33", "67 (4 O) 1.92 2.06 13.0 13.2 13.1 13.6 0.14", "68 (5 O) 1.94 2.50 17.8 18.1 18.4 -19.3 0.98", "69 (4 O) 1.93 2.16 22.1 22.5 22.6 22.7 0.55", "70 (4 O) 1.86 2.05 26.3 26.8 26.7 27.0 0.55", "71 (4 O) 1.88 2.03 -23.2 -23.4 -24.3 -23.7 0.12"], "mean_size_of_C_Q_MHz": {"all": {"r²SCAN": 18.9, "LAK": 19.2, "HSE06": 19.5, "semicore r²SCAN": 19.6}, "the 28 with 4 O": {"r²SCAN": 19.2, "LAK": 19.5, "HSE06": 19.8, "semicore r²SCAN": 19.9}, "the 8 with 5 O": {"r²SCAN": 18.0, "LAK": 18.3, "HSE06": 18.4, "semicore r²SCAN": 18.7}}}, "¹⁷O": {"columns": "the atom (and its neighbours), its shortest and longest bonds in Å, C_Q in MHz in r²SCAN, LAK, HSE06 and semicore r²SCAN, and η in r²SCAN", "rows": ["72 (In3Ga) 1.89 2.43 3.41 3.25 3.49 3.39 0.82", "73 (In2Zn2) 2.05 2.16 1.34 1.23 1.47 1.34 0.33", "74 (InGaZn) 1.81 2.12 4.46 4.12 4.69 4.46 0.15", "75 (InZn2) 1.90 2.11 3.50 3.20 3.72 3.50 0.28", "76 (Zn4) 1.96 2.03 3.52 3.40 3.55 3.50 0.50", "77 (In3Zn) 1.97 2.25 -2.46 -2.26 -2.62 -2.43 0.50", "78 (In3) 2.03 2.08 4.64 4.24 4.94 4.63 0.23", "79 (InGaZn) 1.82 2.08 4.83 4.60 4.99 4.82 0.34", "80 (In2Zn) 1.88 2.09 5.37 4.97 5.65 5.37 0.53", "81 (InZn3) 1.89 2.11 2.31 2.20 2.37 2.30 0.69", "82 (In3Ga) 1.88 2.37 2.11 2.04 2.17 2.11 0.94", "83 (In3) 2.08 2.14 5.34 4.97 5.65 5.34 0.62", "84 (InGaZn2) 1.94 2.17 1.12 -1.18 1.11 1.12 0.95", "85 (In2Ga) 1.89 2.13 -1.21 -1.22 1.21 -1.22 0.73", "86 (In3Zn) 2.01 2.25 -3.02 -2.87 -3.15 -2.99 0.36", "87 (In4) 2.14 2.30 2.28 2.17 2.38 2.26 0.77", "88 (InZn3) 1.88 2.17 -2.11 -2.04 -2.13 -2.10 0.84", "89 (GaZn2) 1.79 1.94 4.57 4.14 4.79 4.58 0.44", "90 (In2Zn) 1.97 2.15 3.03 2.76 3.21 3.01 0.71", "91 (InZn2) 1.93 2.05 5.05 4.78 5.22 5.03 0.69", "92 (InZn3) 1.96 2.30 3.07 2.92 3.19 3.07 0.12", "93 (InGaZn) 1.87 2.06 6.15 5.81 6.36 6.15 0.37", "94 (InGaZn3) 1.90 2.50 3.43 3.22 3.57 3.41 0.47", "95 (InGa2Zn) 1.93 2.18 -2.17 -2.11 -2.23 -2.19 0.39", "96 (InZn4) 1.90 2.25 1.11 1.05 1.17 1.12 0.98", "97 (In2GaZn) 1.94 2.42 2.06 1.91 2.17 2.06 0.78", "98 (In2Ga) 1.87 2.12 5.19 4.86 5.44 5.20 0.91", "99 (In3Zn) 1.98 2.36 -1.84 -1.63 -2.01 -1.84 0.75", "100 (Zn4) 1.95 2.04 2.81 2.65 2.90 2.80 0.48", "101 (GaZn3) 1.86 2.09 -1.94 -1.83 -2.05 -1.96 0.13", "102 (In2Zn2) 1.95 2.25 1.56 1.47 1.68 1.57 0.27", "103 (InZn2) 1.87 2.10 4.13 3.91 4.27 4.12 0.16", "104 (InGaZn2) 1.89 2.18 -2.78 -2.73 -2.85 -2.79 0.17", "105 (In2Zn2) 1.97 2.29 3.09 2.89 3.28 3.09 0.24", "106 (InZn2) 1.89 2.14 3.44 3.17 3.58 3.44 0.65", "107 (In2Zn2) 1.95 2.16 -2.04 -1.97 -2.10 -2.01 0.83", "108 (In2GaZn) 1.87 2.36 3.06 2.96 3.18 3.05 0.71", "109 (GaZn3) 1.87 2.20 -2.60 -2.48 -2.72 -2.60 0.78", "110 (In2Zn2) 1.94 2.24 2.25 2.19 2.35 2.24 0.62", "111 (InGa2) 1.83 2.23 3.96 3.60 4.23 3.99 0.24", "112 (Ga2Zn) 1.82 1.95 -5.13 -4.94 -5.31 -5.15 0.73", "113 (In2Zn2) 2.00 2.26 2.33 2.21 2.45 2.33 0.48", "114 (InGa2) 1.81 2.16 4.52 4.21 4.70 4.53 0.33", "115 (InGaZn2) 1.87 2.31 -2.83 -2.69 -2.99 -2.85 0.95", "116 (In2GaZn) 1.85 2.41 2.64 2.50 2.77 2.65 0.68", "117 (In2Zn2) 1.94 2.27 -2.52 -2.42 -2.59 -2.49 0.98", "118 (Zn4) 1.91 2.07 -1.43 1.32 -1.49 -1.42 0.90", "119 (InGaZn) 1.82 2.19 -5.21 -5.07 -5.37 -5.20 0.95", "120 (In2Zn2) 2.06 2.16 6.19 5.94 6.41 6.17 0.15", "121 (InGaZn2) 1.87 2.21 -2.34 -2.30 -2.37 -2.34 0.46", "122 (InGaZn) 1.87 2.12 5.74 5.32 5.98 5.74 0.28", "123 (InGaZn2) 1.88 2.31 1.77 1.65 1.87 1.78 0.74", "124 (InZn3) 1.92 2.20 1.79 1.78 1.80 1.77 0.28", "125 (In3Zn) 1.99 2.29 2.54 2.44 2.67 2.52 0.74", "126 (In2Zn2) 1.99 2.28 2.85 2.79 2.89 2.82 0.20", "127 (In2Zn2) 1.92 2.54 2.17 2.00 2.31 2.16 0.16", "128 (In3Zn) 1.91 2.22 1.89 1.83 1.92 1.87 0.42", "129 (In3Zn) 2.02 2.24 2.18 2.08 2.22 2.15 0.64", "130 (In3Zn) 2.17 2.27 -1.97 -1.86 -2.03 -1.95 0.43", "131 (InZn3) 1.93 2.17 -1.24 -1.15 -1.28 -1.24 0.73", "132 (In2Zn) 1.94 2.17 3.25 3.03 3.43 3.23 0.77", "133 (Ga2Zn2) 1.81 2.20 3.72 3.53 3.86 3.74 0.58", "134 (InGaZn2) 1.88 2.23 2.71 2.46 2.93 2.72 0.18", "135 (In2Zn2) 1.97 2.22 -2.15 -2.07 -2.23 -2.13 0.66", "136 (In2Zn2) 1.99 2.18 -2.83 2.65 -2.95 -2.80 0.97", "137 (Ga2Zn) 1.86 1.93 5.70 5.37 5.88 5.71 0.73", "138 (In2Zn2) 1.88 2.35 2.37 2.24 2.46 2.38 0.82", "139 (In2GaZn) 1.87 2.20 2.65 2.56 2.72 2.66 0.86", "140 (InZn2) 1.94 2.06 -3.48 -3.24 -3.70 -3.48 0.72", "141 (InGaZn) 1.83 2.14 3.97 -3.69 4.15 3.98 0.96", "142 (InGaZn2) 1.89 2.28 2.23 -2.17 2.31 2.25 1.00", "143 (InZn3) 1.95 2.20 -3.38 -3.25 -3.41 -3.37 0.26", "144 (GaZn4) 1.85 2.41 -1.56 -1.50 -1.62 -1.56 0.72", "145 (InGaZn) 1.85 2.09 -5.77 -5.53 -5.99 -5.77 0.65", "146 (In2Zn2) 1.94 2.28 2.30 2.10 2.48 2.30 0.54", "147 (Zn4) 1.96 2.02 -2.60 -2.49 -2.65 -2.57 0.42", "148 (Zn4) 1.90 2.10 4.21 3.95 4.31 4.20 0.53", "149 (In2Ga2) 2.03 2.25 3.35 3.18 3.45 3.34 0.32", "150 (In2GaZn) 1.85 2.50 3.88 -3.66 4.13 3.89 0.98", "151 (In2GaZn) 1.85 2.35 3.06 2.85 3.15 3.06 0.41", "152 (Zn4) 1.98 2.10 -3.29 -3.16 -3.37 -3.27 0.49", "153 (InGaZn2) 1.88 2.20 -3.09 -2.88 -3.30 -3.09 0.66", "154 (In2GaZn) 1.89 2.31 2.21 2.08 2.29 2.20 0.72", "155 (In2Zn) 2.02 2.23 4.40 4.17 4.61 4.40 0.66", "156 (InGaZn2) 1.85 2.33 2.21 2.04 2.35 2.23 0.79", "157 (Ga2Zn) 1.84 1.97 4.74 4.42 4.93 4.74 0.51", "158 (In2Ga) 1.86 2.22 3.83 3.59 4.03 3.84 0.53", "159 (In2GaZn) 1.89 2.25 -4.11 -3.93 -4.24 -4.10 0.51", "160 (In2Zn2) 1.99 2.18 3.11 2.93 3.23 3.08 0.37", "161 (In2Zn) 1.98 2.15 -3.57 -3.40 -3.86 -3.58 0.32"], "mean_size_of_C_Q_MHz": {"all": {"r²SCAN": 3.15, "LAK": 2.97, "HSE06": 3.28, "semicore r²SCAN": 3.14}, "the 28 with 3 metals": {"r²SCAN": 4.43, "LAK": 4.15, "HSE06": 4.64, "semicore r²SCAN": 4.44}, "the 59 with 4 metals": {"r²SCAN": 2.59, "LAK": 2.47, "HSE06": 2.7, "semicore r²SCAN": 2.59}, "the 3 with 5 metals": {"r²SCAN": 2.03, "LAK": 1.92, "HSE06": 2.12, "semicore r²SCAN": 2.03}}}, "run_times": ["r²SCAN ground state, with core levels and field gradients, in VASP (162 atoms): 672 s on 16 vCPUs (Intel Xeon).", "LAK ground state, with core levels and field gradients, in VASP (162 atoms): 457 s on 16 vCPUs (AMD EPYC).", "HSE06 ground state, with core levels and field gradients, in VASP (162 atoms): 3,053 s on 16 vCPUs (AMD EPYC).", "semicore r²SCAN ground state, with core levels and field gradients, in VASP (162 atoms): 2,153 s on 16 vCPUs (AMD EPYC)."]}